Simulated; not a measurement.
{"property": "core-level binding energies and their shifts (XPS)", "surface": "bare RuAl(110)", "species": "Cl (chlorine atom), adsorbed whole. It is bonded to 1 Al and 2 Ru of the surface, in a hollow with no atom of the next layer beneath it.", "structure_from": "r²SCAN+rVV10 in our DFT code relaxed it, after a search with a learned potential. It's the lowest structure found in which the adsorbate stays whole, and its reactions, which may lead lower, weren't searched for. In that functional it lies at -3.80 eV from the clean slab and the free adsorbate.", "series": ["Core levels after adsorption of single atoms on bare RuAl(110), changing the element", "Core levels after adsorption of Cl on bare silicides and aluminides, changing the compound"], "slab": "The slab was cut from the bulk crystal, with 4 atomic layers. The lowest 2 are held at the bulk's places. Here its cell has 32 Ru, 32 Al and Cl in all, on 1.00 nm², which makes 1.00 of the added species per nm².", "definition": "A binding energy is the energy that takes one electron out of that atom's core shell, with the other electrons relaxed and the nuclei held, as in the main line of an X-ray photoelectron spectrum (XPS). It counts from the Fermi level. For a shift from a gas, the clean face's work function is added. A shift is this line less the other, so that a positive one is a higher binding energy. Its initial-state part is the change in the depth of the shell's Kohn–Sham level without a hole, and its final-state part is the rest, which is negative where the hole is better screened. Satellites, multiplets and vibrations are left out.", "method": "Plane-wave PAW DFT in VASP 6.6.1, in r²SCAN, RPBE and PBEsol, all on that one structure, with a cutoff of 450 eV, real-space projectors, Gaussian smearing of 0.15 eV, a Γ-centred 3×3 mesh, and the Coulomb kernel cut off across the vacuum. The PAW files are Ru, Al_GW and Cl_GW. Each energy is the difference of two self-consistent total energies, with and without the hole (ΔSCF). The hole is spherical and has no spin, and the rest of the core is frozen. The runs have no spin. The electron goes to the Fermi level. Our own classical correction, for a charge and its mirror image with the calculated dipole, takes out the repulsion of the hole's periodic images. Charges are Bader's, from critic2, and count the hole's own. They're only a rough guide to a shift, since a hole makes its atom's basin swell, and the border between two atoms of one element moves easily. So a species' gain of Bader electrons overstates what the hole draws from the slab, most of all where its atom is bonded to the surface. A bond here is a distance within about 0.4 Å of the sum of two covalent radii.", "scale": "The calculation gives only differences, so each functional is made to match one measured line of each element, which no shift depends on: Cl 2p3/2 at 207.39 eV in HCl gas (as given by Beach, 1985); Ru 3d5/2 at 280 eV from the Fermi level in ruthenium (as given by the X-Ray Data Booklet); Al 2p3/2 at 72.7 eV from the Fermi level in aluminium (as given by Preobrajenski et al., 2021).", "known_errors": "Our lab check was on faces of metals, clean and with atoms or small molecules. r²SCAN missed 19 measured shifts of the substrate's own top atoms by 0.07 eV on average, or 20% of their mean size (RPBE by 0.06 eV and PBEsol by 0.06 eV), and by 0.1 at most, and had the right sign in 15 of the 15 of 0.2 eV or more. It missed 34 binding energies by 0.20 eV on average, or 0.05% (RPBE by 0.26 eV and PBEsol by 0.27 eV), and by 0.7 at most. In a change of those from one species or surface to another it missed by 0.29 eV, or 23% of the changes' mean size. That met our own marks. It had no case like this one, with such a species on this sort of substrate, so these values' errors may be larger. The scale of Ru and Al is set in a metallic crystal, and carries over to other materials less well. On such scales r²SCAN's binding energies of gases were off from measurements by -0.1 to +0.1 eV for Sn, -1.2 to -0.3 eV for Ti, -1.1 to -0.3 eV for Cr, +0.3 to +0.4 eV for Fe and +0.2 to +0.9 eV for Co (at most 0.3%), and no other element was tested. A distance between such a line and another element's has that error too, and shifts between like compounds should be surer. On the molecules by which we chose the PAW files, r²SCAN's shifts differed on average from those of all-electron PySCF, whose whole core relaxes, by 0.09 eV for Cl (3%; 7 molecules; 0.03 eV in the final-state part alone), 0.34 eV for Ru (5%; 3 molecules; 0.07 eV in the final-state part alone) and 0.15 eV for Al (6%; 6 molecules; 0.09 eV in the final-state part alone). In tests on Al, Cu or Ru, a line moved by 0.02 eV on average and 0.07 at most with the holes twice as far apart, at the same coverage (6 holes, in PBEsol); by 0.01 eV on average and 0.02 at most with a finer k-mesh (6 holes, in PBEsol); by 0.04 eV on average and 0.14 at most with a cutoff of 600 eV and exact projectors (6 holes, in r²SCAN). At the top of a tall species the holes' distance moved one by 0.11 eV. No thicker slab of a metal was tested. No shift of a surface species from a free molecule was checked against measurements, and such a one also has the error of the face's vacuum level. The lines are for this coverage, and include the field of the species in the other cells. In three PBEsol tests outside metals, a quarter of the coverage moved a line by 0.14 to 0.37 eV, or 14 to 27% of the species' change to the vacuum level. A line also depends on its structure: bonds 0.02 Å shorter moved one molecule's Hf 4f by 0.22 eV.", "substrate": {"about": "Its own lines are of a hole in a supercell of 128 atoms of the bulk crystal, at the slab's calculated lattice. The scales' crystals have lattices of their own, so even a pure metal's line can differ a little from the one that sets its scale.", "binding_energy_eV": {"Ru 3d5/2": {"r²SCAN": 278.67, "RPBE": 278.71, "PBEsol": 278.68}, "Al 2p3/2": {"r²SCAN": 71.62, "RPBE": 71.71, "PBEsol": 71.67}}, "clean_face's_work_function_eV": {"r²SCAN": 4.75, "RPBE": 4.58, "PBEsol": 4.8}, "work_function_with_the_species_in_r²SCAN_eV": 4.82}, "lines": [{"line": "Cl 2p3/2", "atom": "Cl1", "which_is": "Cl, bonded to Al and 2 Ru of the surface", "atoms_like_it_with_itself": 1, "bond_lengths_ang": {"surface Al": [2.42], "surface Ru": [2.47, 2.48]}, "height_over_the_clean_face's_outermost_heavy_atom_ang": 1.9, "binding_energy_eV": {"r²SCAN": 198.86, "RPBE": 198.91, "PBEsol": 198.95}, "shifts": [{"from": "free HCl's Cl bonded to H", "eV": {"r²SCAN": -3.78, "RPBE": -3.9, "PBEsol": -3.64}, "initial-state_part_in_r²SCAN_eV": 0.62, "final-state_part_in_r²SCAN_eV": -4.4}], "in_r²SCAN": {"bader_charge_without_and_with_the_hole_e": [-0.64, -0.12], "species'_gain_of_bader_electrons_with_the_hole": 0.48, "correction_for_the_hole's_images_already_included_eV": -0.01}}, {"line": "Ru 3d5/2", "atom": "Ru2", "which_is": "surface Ru bonded to 6 Al and 4 Ru, and to Cl of the species", "atoms_like_it_with_itself": 2, "bond_lengths_ang": {"Al": [2.54, 2.59, 2.6, 2.6, 2.64, 2.68], "Ru": [2.96, 2.96, 3.01, 3.03], "species Cl": [2.48]}, "height_over_the_clean_face's_outermost_heavy_atom_ang": 0.1, "binding_energy_eV": {"r²SCAN": 278.66, "RPBE": 278.69, "PBEsol": 278.69}, "shifts": [{"from": "the substrate's own line", "eV": {"r²SCAN": -0.01, "RPBE": -0.02, "PBEsol": 0.0}, "initial-state_part_in_r²SCAN_eV": 0.14, "final-state_part_in_r²SCAN_eV": -0.15}], "in_r²SCAN": {"bader_charge_without_and_with_the_hole_e": [-1.5, -1.37], "correction_for_the_hole's_images_already_included_eV": 0.0}}, {"line": "Al 2p3/2", "atom": "Al3", "which_is": "surface Al bonded to 6 Ru and 4 Al, and to Cl of the species", "atoms_like_it_with_itself": 1, "bond_lengths_ang": {"Ru": [2.54, 2.54, 2.55, 2.55, 2.68, 2.68], "Al": [2.9, 2.97, 2.97, 3.01], "species Cl": [2.42]}, "height_over_the_clean_face's_outermost_heavy_atom_ang": 0.0, "binding_energy_eV": {"r²SCAN": 72.29, "RPBE": 72.35, "PBEsol": 72.32}, "shifts": [{"from": "the substrate's own line", "eV": {"r²SCAN": 0.67, "RPBE": 0.64, "PBEsol": 0.65}, "initial-state_part_in_r²SCAN_eV": 0.81, "final-state_part_in_r²SCAN_eV": -0.14}], "in_r²SCAN": {"bader_charge_without_and_with_the_hole_e": [1.88, 0.55], "correction_for_the_hole's_images_already_included_eV": 0.0}}], "agreement_of_the_functionals": {"shifts_whose_sign_they_agree_on": 2, "shifts_whose_sign_they_disagree_on": 0, "other_shifts_within_0.1_eV_of_zero_in_one_or_more": 1, "their_mean_span": "0.11 eV, or 7% of the shifts' mean size"}, "clean_face's_top_atoms'_binding_energies_in_r²SCAN_eV": ["Ru bonded to 6 Al and 4 Ru, 0.0 Å deep: 278.53", "Al bonded to 6 Ru and 4 Al, 0.0 Å deep: 71.71", "Al bonded to 8 Ru and 6 Al, 2.1 Å deep: 71.68", "Ru bonded to 8 Al and 6 Ru, 2.1 Å deep: 278.81"], "structure": {"about": "In Å, with z along the outward normal. The atoms with lines are numbered, and the rest of the species and the slab's nearest atoms follow.", "cell_ang": [[11.907, 0.0, 0.0], [-5.954, 8.42, 0.0], [0.0, 0.0, 19.0]], "atoms": ["Cl1 0.00 0.00 0.00", "Ru2 1.48 0.76 -1.84", "Al3 0.00 -1.47 -1.92", "Ru -1.48 0.76 -1.83", "Ru 1.51 -3.52 -1.93", "Ru -1.50 -3.52 -1.92", "Al 2.95 2.82 -1.92", "Ru -1.48 -1.37 -4.00", "Ru 1.49 -1.37 -4.00", "Al 0.00 0.74 -3.97", "Al 2.97 -1.38 -1.92", "Al 0.00 2.89 -1.95", "Al 2.97 0.73 -4.01", "Al 0.00 -3.48 -4.02", "Ru 4.44 0.74 -1.93", "Al -2.96 -1.38 -1.92", "Ru 1.50 2.84 -4.01"]}, "run_times": ["the ground state of a slab in VASP, in PBEsol and then RPBE and then r²SCAN (65 atoms): 911 s on 16 vCPUs (AMD EPYC).", "a core hole of a slab in VASP, in PBEsol and then RPBE and then r²SCAN, 3 runs (65 atoms): 813 to 1,184 s each on 16 vCPUs (AMD EPYC, Intel Xeon)."]}